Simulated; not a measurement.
{"title": "Electromigration: the electrons' wind on Si as it jumps into a vacancy of ZrSi", "method": "Plane-wave PAW DFT, at 570 eV with a Fermi–Dirac smearing of 0.1 eV and no spin–orbit coupling, in a cell of 128 sites at the cold lattice. r²SCAN relaxed this named jump's ends, from shaken starts, and its path, by a nudged elastic band of five images that also tried three routes to the side, and searched its start and top for lower electronic states. Other routes through the crystal weren't searched here. On a spline through that band, and with no further relaxation, 9 images (half of them by symmetry) gave self-consistent Hamiltonians on 4×4×4 k-points, which the program projected on s, p and d orbitals on 2×2×2. The highest energy is that of a parabola through the top three. The wind is from our own script, and not from that program. It sets each Hamiltonian into the infinite crystal, solves for the scattered waves at the Fermi level (broadened by 0.06 eV) to all orders, fills them as a current would with one relaxation time for all, and sums their work on the atom and its yielding neighbours. Between images it interpolates the Hamiltonians by a cubic, and takes more points of that wherever the force peaks. PBEsol, RPBE and LAK take the same path, scaled to each one's own volume of the crystal, and start from the same spin state. This is a jump in the bulk, whereas atoms in a thin line mostly move along its boundaries and faces. LAK's energies aren't given.", "our tests": "From cells of 64 sites to ones of 108 or 125, r²SCAN's K changed by 1 to 11% for the own atoms of Al, Cu and Mo, by 9 µΩ·cm (over half of a value near zero) for Rh's, and by 40% for Ni in NiAl. From about 100 sites to twice as many, it changed by 7% for that jump and by 4% for one of Al in CuAl2. Twice as many images changed it by 2% or less for Mn in Cu and Nb in Al3Nb, by 3 and 12 µΩ·cm (17% and nearly all, of values near zero) for Ir in IrAl and Rh in RhSi, and by 6 to 48% for Co in Cu, Rh, Ir, W and Co2Si, whose electronic state seems to switch on the way. A band of 11 images changed it by at most 5% in five crooked jumps, and twice the broadening raised Mo's by 11%. On unrelaxed jumps in PBEsol, a rough second route through the program's own linear response gave the force at the top within about 15% in Cu and Al and 35% in Mo. The single relaxation time is untested, and matters most where electrons and holes nearly cancel.", "lab check": "This method missed its lab check. Against 14 firmly measured effective charges times resistivities, nearly all in noble or simple metals, the main method had the wrong sign in 1 (sodium, whose cold cell distorted), and erred by a factor of 1.7 on average, with a wrong sign counted as tenfold. Against 14 less certain ones it had the wrong sign in 4, and the factor was 3.3. In transition metals its sign was wrong in 3 of 4. Most measurements include the direct force, and laboratories differ severalfold. We found none for Ru, Mo, Rh, Ir, W or a compound.", "host": {"formula": "ZrSi", "structure": "CrB type", "space group": "Cmcm (63)", "a, b and c in r²SCAN, Å": [3.769, 9.945, 3.76]}, "jump": {"sites": "from the Si site to another", "length, Å": 2.44, "in units of a, b and c": [0.0, -0.16, -0.5], "its path, in r²SCAN": "With its copies this jump leads only along chains. By itself it then carries matter only that way, so K along the jump needn't be that of the drift."}, "result": {"about": "K is the current's work over the whole jump, divided by the jump's length, the charge e and the current density. It's negative where the atom is pushed along the electrons' flow, towards the anode, and K over the metal's resistivity is the wind's part of this jump's effective charge Z*. The field's direct force isn't in it. An element's measured Z* combines all the jumps that carry it through the crystal, and a solute's also has the flow of vacancies around it.", "the wind's coefficient K, in µΩ·cm, for a current along the jump": {"r²SCAN": -97, "PBEsol": -94, "RPBE": -95, "LAK": -93}, "K with the Fermi level 0.05 eV lower and higher, in r²SCAN": [-117, -81], "direction": "As calculated, with the current along the jump, the wind pushes it along the electrons' flow in each method, and their range is 4% of their mean. K's real sign may be the opposite, since this method often had the wrong sign against the few, uncertain measurements in transition metals.", "K for other currents, over the jump's length in their direction, in r²SCAN": {"along b": -131, "along c": -73}, "the size of its mean force at 10 MA/cm², in r²SCAN, eV/µm": 0.097, "the highest energy over the start, with no current, eV": {"r²SCAN": 0.78, "PBEsol": 0.7, "RPBE": 0.69}, "rates": {"about": "The common logarithm of (kT/h) exp(−E/kT), per second, for this jump once the vacancy is there, with the highest energy as E. The prefactor is assumed, so it may be a power of ten or two off. In our tests, larger cells changed such barriers by up to 7%, or by up to about 2.5 powers of ten at 105 °C.", "105 °C": {"r²SCAN": 2.5, "PBEsol": 3.6, "RPBE": 3.7}, "400 °C": {"r²SCAN": 7.3, "PBEsol": 7.9, "RPBE": 8.0}}}, "along the path, in r²SCAN": {"the atom's progress along the jump at each image, Å": [0.13, 0.37, 0.64, 0.93, 1.22, 1.5, 1.79, 2.07, 2.31], "energy at each image, eV": [0.0, 0.11, 0.39, 0.67, 0.78, 0.67, 0.39, 0.11, 0.0], "K in each stretch between images, µΩ·cm": [-180, -130, -82, -51, -51, -82, -131, -180], "its nearest atoms in r²SCAN, Å": {"at the start": ["1 Si at 2.42", "2 Zr at 2.73", "2 Zr at 2.81", "3 Zr at 2.84"], "at the top": ["2 Zr at 2.64", "2 Zr at 2.65", "2 Si at 2.76"]}, "the whole defect's resistivity, µΩ·cm per at.%": {"by our script, with Ziman's formula, along the jump": {"at the start": 34.2, "at the middle image": 21.9}, "at the start, as a mean over directions": {"by that formula": 36.6, "by the program's own solver, in r²SCAN": 38.6}}}, "series": ["The electrons' wind on the host atoms in conductors for wiring"], "structures, in r²SCAN": {"crystal": {"primitive vectors, Å": [[0.0, 0.0, -3.7602], [-3.7694, 0.0, 0.0], [-1.8847, 4.9725, 0.0]], "atoms, Å": ["Zr -1.8847 3.5296 -0.9401", "Zr -3.7694 1.4429 -2.8202", "Si -1.8847 0.7749 -0.9401", "Si -3.7694 4.1976 -2.8202"], "supercell, in primitive vectors": [[2, 1, 2], [-2, 1, 2], [-2, -3, 2]]}, "the jump's two sites, Å": [[-1.8847, 0.7749, -0.9401], [-1.8847, -0.7749, -2.8202]], "the atom and its nearest at the start, from its first site": ["Si 0 -0.097 -0.085", "Si 0 -1.542 1.86", "Zr -1.897 0.682 -1.881", "Zr 1.898 0.685 -1.881", "Zr -1.871 0.667 1.872", "Zr 1.872 0.668 1.873", "Zr 1.88 -2.218 0.01", "Zr -1.882 -2.218 0.01", "Zr 0 2.742 0.003", "Si 0 -0.097 -3.676", "Si 3.769 -0.002 0.003", "Si -3.771 0 0.002", "Si -0.001 0 3.758", "Si -1.873 3.419 -1.881", "Si 1.875 3.42 -1.881", "Si -3.719 -1.549 -1.881", "Si 3.719 -1.549 -1.881", "Si -1.881 3.422 1.88", "Si 1.883 3.423 1.879", "Si -3.756 -1.558 1.87", "Si 3.758 -1.56 1.869"], "the atom and its nearest at the top, from its first site": ["Si 0 -0.775 -0.94", "Zr 1.956 -2.272 0.022", "Zr 1.957 0.722 -1.902", "Zr -1.956 0.722 -1.902", "Zr -1.957 -2.272 0.022", "Si 0.001 -1.478 1.733", "Si -0.001 -0.072 -3.613", "Zr 0 -4.292 -1.868", "Zr 0 2.742 -0.012", "Zr 1.875 -2.209 -3.73", "Zr -1.875 0.659 1.849", "Zr -1.877 -2.211 -3.731", "Zr 1.877 0.661 1.851", "Si 3.766 -0.005 0.002", "Si -3.766 -1.544 -1.882", "Si -3.767 -0.004 0.002", "Si 3.768 -1.545 -1.882", "Zr 0.001 -4.3 1.881", "Zr 0 2.751 -3.761"]}, "run_times": ["r²SCAN relaxation of the perfect crystal (4 atoms): 30 s on 8 vCPUs (AMD EPYC).", "r²SCAN relaxations and nudged elastic band in the DFT code, in which at least one calculation stopped for want of memory (127 atoms): 3,884 s on 16 vCPUs (Intel Xeon 6975P-C).", "r²SCAN relaxations and nudged elastic band in the DFT code (127 atoms): 204 s on one H100.", "r²SCAN single points along a jump, with their models in local orbitals, in the DFT code (127 atoms): 3,808 s on 32 vCPUs (AMD EPYC 9755).", "PBEsol stresses of the perfect crystal, for its volume, in the DFT code (4 atoms): 48 s on 8 vCPUs (AMD EPYC).", "PBEsol single points along a jump, with their models in local orbitals, in the DFT code (127 atoms): 1,357 s on 32 vCPUs (AMD EPYC).", "RPBE stresses of the perfect crystal, for its volume, in the DFT code (4 atoms): 43 s on 8 vCPUs (AMD EPYC).", "RPBE single points along a jump, with their models in local orbitals, in the DFT code (127 atoms): 2,617 s on 32 vCPUs (AMD EPYC 9755).", "LAK stresses of the perfect crystal, for its volume, in the DFT code (4 atoms): 58 s on 8 vCPUs (Intel Xeon).", "LAK single points along a jump, with their models in local orbitals, in the DFT code (127 atoms): 5,078 s on 32 vCPUs (Intel Xeon).", "r²SCAN residual resistivity in the DFT code (127 atoms): 202 s on 16 vCPUs (AMD EPYC)."]}